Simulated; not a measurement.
{"formula": "Na4Cd3MoO8", "space_group": "R-3m", "property": "electric field gradients and quadrupole couplings", "method": {"name": "r²SCAN", "program": "dft", "known_error": "In our tests on 74 crystals, 83 quadrupole couplings of various elements lay typically 10% from the measured ones, and within 25% four times in five, though small ones can be far off."}, "notes": ["The gradients are for atoms at rest. Vzz is the tensor's principal value of largest size. A coupling is the size of eQVzz/h, for the isotope's tabulated quadrupole moment Q (Stone, IAEA, INDC(NDS)-0833, 2021). A site's number counts its element's sites in the structure's order.", "The remaining notes are on the crystal's structure and ground state.", "The gap in r²SCAN is typically 20 to 30% too narrow, by our tests."], "caution": "Some of these results are doubtful; see the notes after them.", "structure": {"cell": {"a": 6.625, "c": 15.899}, "sites": [["Na", "3a", 0, 0, 0], ["Na", "9e", 0.5, 0, 0], ["Cd", "9d", 0.5, 0, 0.5], ["Mo", "3b", 0, 0, 0.5], ["O", "6c", 0, 0, 0.2354], ["O", "18h", 0.1385, 0.8615, 0.5713]], "relaxed_in": "r²SCAN", "starting_structure": "a calculated one from the Alexandria database"}, "values": {"sites": {"Na1": {"Vzz_1e21_V_per_m2": 0.161, "asymmetry": 0.0, "Vzz_axis": "along c", "isotope": "23Na", "quadrupole_coupling_size_MHz": 0.406, "highest_NQR_line_MHz": 0.203}, "Na2": {"Vzz_1e21_V_per_m2": -1.01, "asymmetry": 0.23, "Vzz_axis": "at 36° to its shortest bond (to O)", "isotope": "23Na", "quadrupole_coupling_size_MHz": 2.53, "highest_NQR_line_MHz": 1.28}, "Cd": {"Vzz_1e21_V_per_m2": -13.4, "asymmetry": 0.95}, "Mo": {"Vzz_1e21_V_per_m2": -0.35, "asymmetry": 0.0, "isotope": "95Mo", "quadrupole_coupling_size_MHz": 0.188, "highest_NQR_line_MHz": 0.056}, "O1": {"Vzz_1e21_V_per_m2": -1.88, "asymmetry": 0.0, "isotope": "17O", "quadrupole_coupling_size_MHz": 1.16, "highest_NQR_line_MHz": 0.349}, "O2": {"Vzz_1e21_V_per_m2": 1.73, "asymmetry": 0.6, "isotope": "17O", "quadrupole_coupling_size_MHz": 1.07, "highest_NQR_line_MHz": 0.302}}}, "ground_state": {"method": "r²SCAN", "program": "dft", "energy_above_hull_meV_per_atom": 77, "magnetic_order": "none"}, "notes_on_the_results": {"notes": ["Where the asymmetry is near 1, Vzz's sign and axis say little."]}, "run_times": {"this_property": ["r²SCAN single point with electric field gradients (16 atoms, 6×6×6 k-mesh): 18 s on 4 vCPUs (Intel Xeon)."]}}